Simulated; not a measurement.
{"reaction": "As(tBu)Cl2 → AsCl2 + tBu", "what": "Loss of tBu from (tert-butyl)dichloroarsine as a radical, in the gas", "ligands": {"tBu": "tert-butyl"}, "about": "Each species is calculated as one uncharged molecule in vacuum, in its lowest form found, whatever its form in a real solid, liquid or vapour. Molecules are chosen to fill series, and some have never been made.", "series": ["Loss of tBu from M(tBu)Cl2 as a radical, in the gas", "Loss of X from AsCl2X as a radical, in the gas", "Loss of tBu from As(tBu)Z2 as a radical, in the gas"], "method": {"program": "The DFT code, in Gaussian basis sets, with all electrons and scalar relativity (X2C).", "structures": "Shapes, conformers and spins were searched with the learned potential OrbMol-v2. The lowest few of each spin were then relaxed in PBE0-D3(BJ), which also gave the harmonic vibrations. That used x2c-TZVPPall on C and H, and the energies' basis on other atoms.", "energies": "Single points on those structures, each with a search for lower electronic states, in x2c-TZVPPall (quadruple zeta from K on) with added diffuse functions, and with no counterpoise correction. Open shells are unrestricted, and so is a singlet where that lowers it. Each species has the spin that is lowest in ωB97M-V, which is the main method. ωB97M(2) is a double hybrid.", "CCSD(T)": "On restricted Hartree–Fock orbitals, in x2c-TZVPPall, plus MP2's change on going to x2c-QZVPPall with added diffuse functions. Hf to Hg instead have cc-pwCVTZ-PP and cc-pwCVQZ-PP, with core potentials. The valence is correlated, with any shells just under it, and the rest is frozen. It isn't extrapolated to a complete basis.", "thermal_terms": "An ideal gas at 1 bar, of rigid rotors with PBE0-D3(BJ)'s unscaled harmonic vibrations. The entropy of modes under about 100 cm⁻¹ is damped by Grimme's formula. Only one conformer counts, so entropies and free energies of floppy molecules are rough. All the methods share these terms, and the spin–orbit shift.", "charges_and_bond_orders": "Intrinsic charges and spin populations come from the DFT code's own form of intrinsic atomic orbitals, and bond orders are Wiberg–Mayer indices in similar orbitals.", "spin_orbit_coupling": "Only degenerate radicals' first-order lowering is counted, from their PBE0 orbitals, or for a free atom from the DFT code's built-in PBE atom."}, "check_against_measurements": "On 36 measured main-group bond enthalpies (nearly all to H, halogens or alkyls, and none of them to Ga or In), ωB97M-V is off by a mean of 10 kJ/mol (3.1%), and passes the marks that were set beforehand. Its changes between like molecules are 18% off, and 40 of the 40 clear ones have the right sign. The other methods' mean errors are PBE0-D3(BJ) 4.7% on 39, r²SCAN-D4 5.4% on 39, ωB97M(2) 3.3%, CCSD(T) 3.3% on 38. Cases that the two ωB97M functionals were probably fitted to don't count for those.", "check_of_the_search": "Of 139 random reactions that were searched again, with 2.5 times the effort and other random starts, 0 of 263 species and 2 of 32 saddles came out over 4 kJ/mol lower. The largest fall in a barrier was 41 kJ/mol (13%). The reaction enthalpies moved by a mean of 0.1 kJ/mol (0.04%). That leaves out 1 whose repeat hadn't ended.", "products_less_reactants": {"enthalpy_at_298_K_kJ_per_mol": {"ωB97M-V": 240.2, "PBE0-D3(BJ)": 228.4, "r²SCAN-D4": 212.4, "ωB97M(2)": 254.5, "CCSD(T)": 251.4}, "agreement": "The 5 values agree on its sign. They span 42 kJ/mol, or 18% of ωB97M-V's.", "its_parts_kJ_per_mol": {"ωB97M-V electronic energy": 251.8, "spin–orbit shift": 0.0, "PBE0-D3(BJ) zero-point energy": -14.4, "heating to 298 K": 2.8}, "PBE0-D3(BJ)_entropy_at_298_K_J_per_mol_K": 201, "ωB97M-V_Gibbs_energy_at_1_bar_kJ_per_mol": {"298 K": 180, "500 K": 140, "700 K": 100}, "D3(BJ)_dispersion's_part_of_PBE0's_value_kJ_per_mol": 21.1}, "the_broken_bond_in_PBE0-D3(BJ)": {"ligand": "tBu", "distances_Å": {"As–C": 1.994}, "bond_order": 0.89, "relaxed_force_constant_N_per_m": 196, "ligand's_intrinsic_charge_e": -0.08, "ligand's_Bader_charge_e": -0.15, "electronic_energy_to_part_the_unrelaxed_fragments_kJ_per_mol": 268, "their_relaxation_afterwards_kJ_per_mol": {"the rest": -1, "the ligand": -27}}, "ceilings_on_the_rate": {"method": "A rough ceiling, as no path was searched: the equilibrium constant, times the rate at which the two products would rejoin if every collision of hard spheres 5 Å across did so, and at most kT/h. A barrier to rejoining, a change of spin or the need to line up makes the real rate lower, perhaps by powers of ten. It's the forward rate alone, in the high-pressure limit, so a small molecule at a reactor's pressure can be far slower, and a surface far faster. The rates aren't checked against measurements, and an error of 10 kJ/mol changes one 8-fold at 300 °C. The methods share their entropies, whose error can be tenfold too, and isn't in the spread.", "200 °C": {"log10_of_the_rate_per_s": {"ωB97M-V": -6.2, "PBE0-D3(BJ)": -4.9, "r²SCAN-D4": -3.2, "ωB97M(2)": -7.8, "CCSD(T)": -7.5}, "spread_across_methods_in_powers_of_ten": 4.6, "in_ωB97M-V": {"set_by": "the products' parting", "ΔH_kJ_per_mol": 238, "log10_of_the_prefactor_of_exp(−ΔH/RT)_per_s": 20.1}}, "300 °C": {"log10_of_the_rate_per_s": {"ωB97M-V": -1.7, "PBE0-D3(BJ)": -0.6, "r²SCAN-D4": 0.9, "ωB97M(2)": -3.0, "CCSD(T)": -2.7}, "spread_across_methods_in_powers_of_ten": 3.8, "in_ωB97M-V": {"set_by": "the products' parting", "ΔH_kJ_per_mol": 237, "log10_of_the_prefactor_of_exp(−ΔH/RT)_per_s": 20.0}}, "400 °C": {"log10_of_the_rate_per_s": {"ωB97M-V": 1.5, "PBE0-D3(BJ)": 2.5, "r²SCAN-D4": 3.7, "ωB97M(2)": 0.4, "CCSD(T)": 0.7}, "spread_across_methods_in_powers_of_ten": 3.3, "in_ωB97M-V": {"set_by": "the products' parting", "ΔH_kJ_per_mol": 236, "log10_of_the_prefactor_of_exp(−ΔH/RT)_per_s": 19.8}}}, "species": [{"species": "As(tBu)Cl2", "name": "(tert-butyl)dichloroarsine", "formula": "C4H9AsCl2", "spin": "singlet", "starts_relaxed": {"by the learned potential": 24, "by DFT, until clearly higher": 1}, "in_PBE0-D3(BJ)": {"bonds_to_the_centre": [{"ligand": "tBu", "count": 1, "distances_Å": {"As–C": 1.994}, "bond_order": 0.89, "relaxed_force_constant_N_per_m": 196, "ligand's_intrinsic_charge_e": -0.08}, {"ligand": "Cl", "count": 2, "distances_Å": {"As–Cl": 2.186}, "bond_order": 0.89, "relaxed_force_constant_N_per_m": 215, "ligand's_intrinsic_charge_e": -0.3}], "angles_degrees": {"C–As–Cl": [99], "Cl–As–Cl": [100]}, "centre's_charge_e": {"intrinsic": 0.69, "Bader": 1.15}, "dipole_moment_D": 3.03, "highest_filled_level_eV": -7.37, "orbital_gap_eV": 6.08, "zero_point_energy_kJ_per_mol": 326.3, "entropy_at_298_K_J_per_mol_K": 413, "strongest_harmonic_infrared_bands_[cm⁻¹,km/mol]": [[379, 48], [398, 36], [3032, 37], [3039, 32], [3098, 35]], "atoms_Å": "As 0.000 0.000 0.000; C -2.707 0.201 -0.675; C -1.459 -0.417 -1.294; C -1.553 -1.937 -1.288; C -1.212 0.116 -2.689; H -2.653 1.291 -0.666; H -2.874 -0.145 0.349; H -3.583 -0.088 -1.262; H -0.665 -2.397 -1.724; H -1.690 -2.339 -0.279; H -2.419 -2.248 -1.881; H -2.056 -0.154 -3.332; H -1.121 1.203 -2.692; H -0.307 -0.307 -3.125; Cl 0.166 2.151 -0.352; Cl 1.707 -0.702 -1.171"}}, {"species": "AsCl2", "name": "arsenic dichloride", "formula": "AsCl2", "spin": "doublet", "⟨S²⟩_in_ωB97M-V": 0.753, "starts_relaxed": {"by the learned potential": 8, "by DFT, until clearly higher": 3}, "in_PBE0-D3(BJ)": {"bonds_to_the_centre": [{"ligand": "Cl", "count": 2, "distances_Å": {"As–Cl": 2.158}, "bond_order": 1.02, "relaxed_force_constant_N_per_m": 240, "ligand's_intrinsic_charge_e": -0.25}], "angles_degrees": {"Cl–As–Cl": [101]}, "centre's_charge_e": {"intrinsic": 0.51, "Bader": 0.94}, "centre's_intrinsic_spin_population": 0.87, "dipole_moment_D": 1.55, "highest_filled_level_eV": -6.62, "orbital_gap_eV": 3.27, "zero_point_energy_kJ_per_mol": 5.9, "entropy_at_298_K_J_per_mol_K": 300, "strongest_harmonic_infrared_bands_[cm⁻¹,km/mol]": [[161, 1], [402, 94], [425, 27]], "atoms_Å": "As 0.000 0.000 0.000; Cl -0.636 -0.340 2.035; Cl 1.791 -1.202 -0.069"}}, {"species": "tBu", "name": "tert-butyl radical", "formula": "C4H9", "smiles": "C[C](C)C", "spin": "doublet", "⟨S²⟩_in_ωB97M-V": 0.754}], "run_times": ["search over shapes, conformers and spins, with the learned potential OrbMol-v2, 3 runs (3 to 16 atoms): 9 to 71 s each on 4 vCPUs (AMD EPYC).", "PBE0-D3(BJ) relaxations and vibrations, in the DFT code (16 atoms): 134 s on 8 vCPUs (AMD EPYC).", "single points in four functionals, with PBE0's charges and bond orders, in the DFT code (16 atoms): 107 s on 8 vCPUs (AMD EPYC).", "PBE0-D3(BJ) relaxations and vibrations, in the DFT code, 2 runs (3 to 13 atoms): 42 to 106 s each on 4 vCPUs (AMD EPYC).", "single points in four functionals, with PBE0's charges and bond orders, in the DFT code, 2 runs (3 to 13 atoms): 32 to 39 s each on 4 vCPUs (AMD EPYC).", "CCSD(T) in a triple-zeta basis, and MP2 in a quadruple-zeta one, in the DFT code (16 atoms): 263 s on 16 vCPUs (AMD EPYC).", "CCSD(T) in a triple-zeta basis, and MP2 in a quadruple-zeta one, in the DFT code (3 atoms): 23 s on 4 vCPUs (AMD EPYC).", "CCSD(T) in a triple-zeta basis, and MP2 in a quadruple-zeta one, in the DFT code (13 atoms): 83 s on 8 vCPUs (AMD EPYC).", "PBE0-D3(BJ) single points of the two unrelaxed fragments, in the DFT code (3 atoms): 6 s on 4 vCPUs (AMD EPYC)."]}